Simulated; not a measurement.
{"formula": "InAlTe3", "space_group": "P2_1/c", "property": "orbital make-up of the electronic states", "method": {"name": "r²SCAN+rVV10, with Löwdin's projections of the states", "program": "our DFT code", "known_error": "In our tests on 61 crystals, our DFT code and VASP agreed within 0.05 eV on a centre and 1 point on a share nine times in ten, but another choice of orbitals often changes a share by 10 to 60% of itself, and typically moves a centre by 0.1 eV, or by 0.3 for an early metal's d and 0.7 for a metal's p."}, "notes": ["Our DFT code projects the states on free atoms' orbitals, made orthogonal by Löwdin's method, and our own script averages over energy, so counts and shares are approximate.", "A shell's centre is the mean energy of the middle 80% of its filled states, over all its element's atoms, and its marks are the means around their 10% and 90% points. Its count includes its share of the bonds, so a formally empty shell has one too.", "Energies are from the valence-band top, and states are counted down to −17 eV. A shell may have gaps between its marks, so its centre is a mean and needn't be a level. Weight in a distant band can pull a mark far out, and the centre too.", "The shares of the highest filled and the lowest empty state are means over any states that are degenerate with them. Those within 0.3 eV can differ, since a flatter band nearby can outweigh that state.", "The rest of the states lies in shells that aren't named, such as most elements' outer s, or in no orbital, as between the atoms.", "These states are calculated without spin–orbit coupling, which would split In 5p and Te 5p.", "The remaining notes are on the crystal's structure and ground state.", "Without spin–orbit coupling, a narrow gap in r²SCAN+rVV10 of a compound of Sb, Te, Hg or Tl can be too wide as well as too narrow.", "With spin–orbit coupling a gap in r²SCAN+rVV10 is usually too narrow, so it needn't be nearer the real one than the gap without."], "caution": "The crystal's structure or ground state is in some doubt; see the notes after the results.", "structure": {"cell": {"a": 7.444, "b": 8.14, "c": 13.379, "beta": 123.32}, "sites": [["In", "4e", 0.074, 0.2452, 0.4971], ["Al", "4e", 0.2849, 0.5317, 0.859], ["Te", "4e", 0.0975, 0.0447, 0.6772], ["Te", "4e", 0.2728, 0.547, 0.661], ["Te", "4e", 0.4464, 0.2485, 0.4815]], "relaxed_in": "r²SCAN+rVV10", "starting_structure": "a calculated one from the Alexandria database"}, "values": {"filled_shells": {"In 5s": {"electrons_per_atom": 1.1, "centre_eV": -5.65, "lower_mark_eV": -10.2, "upper_mark_eV": -3.5}, "In 5p": {"electrons_per_atom": 1.7, "centre_eV": null, "lower_mark_eV": null, "upper_mark_eV": -1.2}, "Al 3p": {"electrons_per_atom": 1.8, "centre_eV": null, "lower_mark_eV": null, "upper_mark_eV": -1.3}, "Te 5s": {"electrons_per_atom": 1.7, "centre_eV": -10.67, "lower_mark_eV": -11.7, "upper_mark_eV": -6.3}, "Te 5p": {"electrons_per_atom": 4.3, "centre_eV": -2.17, "lower_mark_eV": -4.9, "upper_mark_eV": -0.5}}, "shares_within_0.3_eV_of_the_valence_band_top_percent": {"Te 5p": 93, "Al 3p": 2, "In 5p": 1, "Te 5s": 1, "the rest": 2}, "shares_within_0.3_eV_of_the_conduction_band_bottom_percent": {"Te 5p": 43, "In 5s": 34, "Al 3p": 9, "Te 5s": 3, "In 5p": 2, "the rest": 9}, "shares_of_the_highest_filled_state_percent": {"Te 5p": 95, "Al 3p": 1, "In 5p": 1, "Te 5s": 1, "the rest": 3}, "shares_of_the_lowest_empty_state_percent": {"Te 5p": 46, "In 5s": 33, "Al 3p": 9, "Te 5s": 2, "In 5p": 1, "the rest": 9}}, "ground_state": {"method": "r²SCAN+rVV10", "program": "our DFT code", "energy_above_hull_meV_per_atom": 33, "magnetic_order": "none"}, "notes_on_the_results": {"notes": ["Part of In 5p lies far down, among the s bands, which pull its lower mark down to −11.0 eV, and can pull its centre too, which comes out at −4.34 eV, so neither is given as a value.", "Part of Al 3p lies far down, among the s bands, which pull its lower mark down to −11.0 eV, and can pull its centre too, which comes out at −4.73 eV, so neither is given as a value.", "The remaining notes are on the crystal's structure and ground state.", "Another structure of this formula, one from our own calculations in space group Cc, lies 32 meV per atom below the crystal."]}, "run_times": {"this_property": ["Our DFT code, r²SCAN+rVV10 single point with density of states (20 atoms, 48 k-points, 280-point k-mesh for the density of states): 59 s on 16 vCPUs (AMD EPYC)."]}}